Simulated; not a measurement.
{"material": "amorphous SiO₂/largely crystalline HfO₂ with an oxide layer of 50% Mg and 50% Sm", "family": "dipole layers between amorphous silica and largely crystalline hafnia", "design": {"dopant": "Mg", "codopant": "Sm", "share": 50}, "added_cations_1e14_per_cm2": {"Mg": 3.63, "Sm": 3.63}, "method": "Learned potentials made this structure. NEP89 quenched the two films, and PET-MAD relaxed them, and then, with every mass set to 25 u, melted the middle of the stack at 5000 K, held it at 3200 K for 4.5 ps, cooled it to 1400 K in 9 ps and then to 100 K, and relaxed it. r²SCAN in our DFT code at 500 eV (PAW, Γ point, dipole correction) then relaxed it for up to 12 steps, towards 0.12 eV/Å. Atoms tagged 0 stayed where the potentials put them, and those tagged 2 moved as one body. The undoped stacks' and crystalline oxides' values were calculated beforehand in our DFT code, with the same PAW files. A threshold shift is the vacuum step of a blank, which is the same stack with a layer of HfO₂, less this stack's. The learned potential is poor for open 4f shells, so it melted Y in place of Sm, and only the DFT relaxation tells the two apart. There Sm is trivalent, with its 4f electrons held in the core, so their levels are left out of the gap.", "check_against_measurements": "This method missed its check: for six elements, differences between mean shifts were 0.32 V off, where 0.25 was allowed and predicting no change gives 0.44. That supports a large change's direction, and not its size. The other quantities are unchecked. No measured shift was compared for Sm.", "limits": "There is no silicon channel, gate metal or fixed charge, and the layer was put at the interface by hand. The potentials have no explicit long-range electrostatics. PET-MAD's energies favour large dipoles more than r²SCAN's do, so it probably exaggerates differences between layers. The slab's free faces can set its gap. The melt's height is fixed by an assumed volume for each oxide, which the added thickness mostly repeats.", "note": "This is one small glass. Its step scatters from glass to glass by 0.6 to 1.2 V, depending on the layer, so only the mean of many is a prediction. A state's shares are as our DFT code divides it among the atoms, and another division would give other shares.", "caution": "Some of these results are doubtful; see the notes after them.", "zero_of_the_shifts": "The blank only adds HfO₂ to HfO₂, which should shift nothing, yet its vacuum step lies 0.26 ± 0.05 V from that of the stack with no layer, for an unknown cause. So the zero of these shifts is unsure by about that much, and those from the blank were mostly more negative than the measured ones.", "threshold_shift_of_all_cells_V": {"mean": -0.436, "standard_error": 0.072, "cells": 128, "mean_from_the_stack_with_no_layer": -0.172}, "r2SCAN": {"vacuum_step_hafnia_less_silica_eV": -2.411, "slab_gap_eV": 3.379, "highest_filled_state_shares": {"O": 0.95, "Si": 0.04, "Hf": 0.0, "Sm": 0.0, "Mg": 0.01}, "lowest_empty_state_shares": {"O": 0.48, "Si": 0.0, "Hf": 0.5, "Sm": 0.02, "Mg": 0.0}, "threshold_shift_V": 1.321, "largest_force_left_eV_per_angstrom": 0.223, "dopants": {"Mg": {"effective_coordination_number": 3.9, "oxygen_bond_angstrom": 2.004, "share_of_its_oxygens_on_Si": 0.67, "share_of_its_oxygens_on_Hf": 0.5}, "Sm": {"effective_coordination_number": 5.71, "oxygen_bond_angstrom": 2.337, "share_of_its_oxygens_on_Si": 0.17, "share_of_its_oxygens_on_Hf": 0.91}}, "Si_O_Si_bridges": 41, "oxygens_on_one_Si": 14, "O_O_bonds": 0}, "structure_from_the_learned_potentials": {"cell_angstrom": [10.5, 10.5, 29.0], "elements": "O O O Si O O Si Si O O O O O O Si O O Si Si O O O Si O O Si Si Si Si O O O Si Si O O O O O O O O O Si O Si O O O O O O Si Si Si O Si O Si O Si O O Si O Si Si O O O O O O O Hf Hf O O O Hf O O O Hf O Hf Hf O O O O Hf O Hf O O Hf O Hf O Hf O O Hf O Hf O O O O O O Hf O O O O Hf Hf Hf O O O O O Hf O Hf O O O Hf Hf Hf O O Hf O Hf O O O O O Sm O Mg Sm O O O O Sm O O O Mg Sm Mg Mg O O", "tags": "010101000100110001111001111100000010100001110011001100111000000011110011212111122111122221111111211112222122122221112211222111121211211221221121111111111111111111", "positions_angstrom": [[1.491, 1.993, 8.891], [2.208, 4.498, 10.095], [9.067, 2.102, 5.385], [3.564, 9.426, 13.444], [9.126, 8.83, 7.543], [0.938, 6.207, 11.612], [10.117, 4.784, 8.267], [3.852, 3.66, 6.554], [1.049, 8.034, 7.61], [4.96, 8.349, 10.448], [8.272, 7.332, 5.543], [5.706, 0.946, 8.112], [7.144, 2.226, 9.77], [0.188, 10.199, 9.141], [5.2, 6.271, 7.169], [8.322, 10.027, 5.348], [3.523, 3.583, 8.114], [0.408, 1.157, 9.827], [2.374, 5.919, 10.873], [0.074, 6.628, 14.691], [9.641, 2.132, 10.16], [2.605, 4.09, 5.642], [10.39, 8.672, 8.546], [1.096, 0.992, 11.303], [6.542, 6.104, 12.772], [8.239, 2.627, 10.873], [8.058, 0.996, 13.62], [10.107, 6.416, 10.703], [1.323, 4.971, 6.017], [8.034, 4.657, 5.739], [4.728, 7.453, 6.163], [4.507, 6.543, 8.616], [7.152, 0.854, 8.863], [3.943, 8.838, 6.459], [2.594, 7.293, 10.023], [4.949, 4.838, 6.464], [10.044, 5.027, 9.836], [9.481, 3.463, 7.563], [6.614, 1.457, 5.666], [8.233, 0.871, 7.644], [0.058, 4.29, 5.277], [7.29, 10.146, 9.869], [8.207, 1.974, 12.351], [3.931, 7.894, 9.294], [1.112, 4.947, 7.645], [1.286, 8.006, 5.997], [7.836, 4.188, 11.16], [3.32, 2.297, 10.72], [4.82, 10.1, 6.032], [6.773, 6.34, 7.43], [8.765, 6.594, 11.557], [10.178, 7.735, 9.812], [9.26, 3.594, 5.946], [5.319, 1.043, 6.522], [2.646, 3.089, 9.397], [8.78, 4.838, 13.467], [2.48, 1.523, 11.932], [9.29, 6.03, 7.628], [9.034, 8.709, 5.918], [0.013, 8.662, 5.269], [8.076, 6.075, 6.546], [2.578, 8.879, 5.609], [1.52, 6.485, 5.52], [8.101, 0.973, 6.022], [2.552, 8.196, 13.706], [9.533, 5.364, 14.802], [7.898, 5.396, 12.23], [10.396, 4.093, 15.3], [3.565, 8.89, 8.038], [4.25, 2.17, 6.126], [3.227, 0.155, 12.427], [6.898, 1.49, 14.735], [6.866, 5.353, 23.025], [6.493, 2.746, 17.66], [4.154, 5.59, 23.124], [2.949, 0.372, 16.561], [7.326, 10.137, 13.072], [1.968, 3.924, 19.692], [8.297, 5.985, 15.649], [4.27, 1.687, 23.164], [8.178, 0.238, 23.166], [5.051, 0.792, 16.878], [7.295, 4.058, 19.849], [9.257, 9.306, 19.297], [4.48, 3.812, 18.896], [6.935, 7.28, 22.338], [1.372, 3.546, 21.555], [5.232, 7.303, 23.557], [10.451, 3.47, 23.144], [1.37, 9.558, 16.223], [3.456, 9.404, 17.929], [1.731, 3.282, 15.171], [9.848, 8.577, 17.434], [5.518, 2.774, 15.548], [8.282, 1.239, 20.772], [5.701, 4.717, 16.303], [9.528, 9.061, 22.96], [2.202, 6.698, 19.889], [3.009, 5.397, 18.581], [1.997, 4.049, 17.164], [1.148, 2.694, 18.274], [7.994, 8.039, 23.731], [8.281, 6.163, 21.193], [9.144, 5.09, 22.718], [5.661, 1.937, 21.731], [4.866, 1.754, 18.594], [2.684, 2.097, 22.082], [4.864, 5.377, 21.31], [0.636, 9.987, 19.696], [2.3, 5.003, 22.561], [2.948, 10.479, 23.324], [8.453, 8.994, 21.249], [6.356, 3.859, 21.576], [5.378, 3.839, 13.941], [3.324, 9.519, 20.982], [2.837, 1.498, 18.445], [10.227, 6.75, 23.204], [4.143, 8.917, 22.794], [7.92, 7.726, 16.799], [1.953, 6.843, 15.055], [4.601, 3.638, 23.639], [5.462, 10.498, 23.284], [7.989, 3.277, 22.623], [1.055, 1.643, 16.419], [6.204, 7.647, 15.776], [9.21, 5.591, 19.498], [9.856, 3.722, 18.665], [9.355, 1.782, 22.501], [10.494, 5.093, 21.142], [0.176, 0.332, 23.111], [2.576, 5.046, 14.528], [6.086, 4.902, 18.205], [6.798, 0.097, 21.658], [9.978, 10.382, 16.163], [8.189, 9.444, 15.772], [2.847, 7.33, 23.02], [1.657, 0.201, 21.591], [4.809, 6.439, 18.589], [1.263, 6.808, 21.812], [5.768, 8.751, 21.391], [0.353, 1.869, 20.956], [10.094, 7.354, 19.552], [0.805, 8.777, 21.927], [5.863, 0.415, 19.67], [5.099, 8.766, 19.172], [5.023, 8.802, 13.029], [6.332, 9.583, 11.386], [8.253, 2.219, 18.831], [3.61, 5.742, 11.9], [7.33, 8.721, 18.534], [3.869, 10.121, 14.884], [2.327, 2.628, 13.15], [1.538, 8.386, 18.355], [7.791, 6.065, 18.199], [9.354, 0.612, 17.949], [9.456, 0.834, 14.444], [3.73, 4.175, 13.044], [6.142, 9.696, 14.94], [5.02, 7.077, 11.988], [6.371, 5.781, 14.786], [3.526, 2.355, 15.647], [2.29, 6.691, 17.046]]}, "structure_after_r2SCAN": {"cell_angstrom": [10.5, 10.5, 29.0], "elements": "O O O Si O O Si Si O O O O O O Si O O Si Si O O O Si O O Si Si Si Si O O O Si Si O O O O O O O O O Si O Si O O O O O O Si Si Si O Si O Si O Si O O Si O Si Si O O O O O O O Hf Hf O O O Hf O O O Hf O Hf Hf O O O O Hf O Hf O O Hf O Hf O Hf O O Hf O Hf O O O O O O Hf O O O O Hf Hf Hf O O O O O Hf O Hf O O O Hf Hf Hf O O Hf O Hf O O O O O Sm O Mg Sm O O O O Sm O O O Mg Sm Mg Mg O O", "tags": "010101000100110001111001111100000010100001110011001100111000000011110011212111122111122221111111211112222122122221112211222111121211211221221121111111111111111111", "positions_angstrom": [[1.491, 1.993, 8.891], [2.212, 4.429, 10.119], [9.067, 2.102, 5.385], [3.633, 9.21, 13.212], [9.126, 8.83, 7.543], [0.99, 6.168, 11.613], [10.117, 4.784, 8.267], [3.852, 3.66, 6.554], [1.049, 8.034, 7.61], [4.987, 8.312, 10.404], [8.272, 7.332, 5.543], [5.706, 0.946, 8.112], [7.145, 2.2, 9.787], [0.206, 10.186, 9.12], [5.2, 6.271, 7.169], [8.322, 10.027, 5.348], [3.523, 3.583, 8.114], [0.43, 1.132, 9.808], [2.412, 5.867, 10.857], [0.16, 6.385, 14.591], [9.665, 2.093, 10.14], [2.605, 4.09, 5.642], [10.39, 8.672, 8.546], [1.144, 0.933, 11.264], [6.598, 5.983, 12.741], [8.276, 2.566, 10.862], [8.16, 0.82, 13.525], [10.161, 6.404, 10.706], [1.323, 4.971, 6.017], [8.034, 4.657, 5.739], [4.728, 7.453, 6.163], [4.507, 6.543, 8.616], [7.152, 0.854, 8.863], [3.943, 8.838, 6.459], [2.606, 7.258, 10.024], [4.949, 4.838, 6.464], [10.076, 5.022, 9.835], [9.481, 3.463, 7.563], [6.614, 1.457, 5.666], [8.233, 0.871, 7.644], [0.058, 4.29, 5.277], [7.318, 10.125, 9.834], [8.269, 1.897, 12.334], [3.923, 7.885, 9.278], [1.112, 4.947, 7.645], [1.286, 8.006, 5.997], [7.902, 4.134, 11.111], [3.396, 2.198, 10.627], [4.82, 10.1, 6.032], [6.773, 6.34, 7.43], [8.834, 6.543, 11.596], [10.196, 7.731, 9.822], [9.26, 3.594, 5.946], [5.319, 1.043, 6.522], [2.666, 3.05, 9.38], [8.789, 4.688, 13.438], [2.596, 1.353, 11.81], [9.29, 6.03, 7.628], [9.034, 8.709, 5.918], [0.013, 8.662, 5.269], [8.076, 6.075, 6.546], [2.578, 8.879, 5.609], [1.52, 6.485, 5.52], [8.101, 0.973, 6.022], [2.68, 7.945, 13.525], [9.653, 5.103, 14.742], [7.967, 5.314, 12.196], [10.503, 3.794, 15.124], [3.565, 8.89, 8.038], [4.25, 2.17, 6.126], [3.314, -0.084, 12.154], [7.054, 1.301, 14.696], [6.738, 4.844, 22.917], [6.376, 2.39, 17.504], [4.026, 5.081, 23.017], [2.977, -0.021, 16.33], [7.39, 10.005, 12.962], [1.806, 3.328, 19.552], [8.475, 5.674, 15.713], [4.142, 1.179, 23.056], [8.05, -0.27, 23.059], [5.093, 0.292, 16.728], [7.192, 3.595, 19.747], [9.275, 8.808, 19.328], [4.379, 3.364, 18.761], [6.807, 6.772, 22.23], [1.244, 3.037, 21.448], [5.104, 6.794, 23.45], [10.323, 2.962, 23.036], [1.456, 9.055, 15.928], [3.475, 8.985, 17.685], [1.871, 3.034, 15.052], [9.928, 8.338, 17.408], [5.6, 2.563, 15.388], [8.214, 0.636, 20.635], [5.819, 4.457, 16.192], [9.4, 8.552, 22.852], [2.044, 6.129, 19.811], [2.861, 4.846, 18.471], [1.897, 3.602, 17.057], [0.977, 2.127, 18.059], [7.866, 7.53, 23.623], [8.153, 5.654, 21.086], [9.016, 4.581, 22.611], [5.533, 1.428, 21.623], [4.77, 1.328, 18.388], [2.556, 1.588, 21.975], [4.736, 4.868, 21.202], [0.577, 9.61, 19.657], [2.172, 4.494, 22.454], [2.82, 9.97, 23.216], [8.325, 8.485, 21.142], [6.228, 3.35, 21.469], [5.461, 3.647, 13.809], [3.162, 8.985, 20.856], [2.749, 1.03, 18.233], [10.099, 6.241, 23.096], [4.015, 8.408, 22.686], [8.046, 7.434, 16.723], [2.015, 6.681, 14.976], [4.473, 3.129, 23.531], [5.334, 9.989, 23.177], [7.861, 2.768, 22.515], [1.226, 1.221, 16.055], [6.305, 7.373, 15.775], [9.076, 5.11, 19.385], [9.736, 3.329, 18.53], [9.227, 1.273, 22.393], [10.355, 4.589, 21.029], [0.048, -0.176, 23.004], [2.662, 4.847, 14.456], [6.0, 4.516, 18.123], [6.67, -0.412, 21.551], [10.148, 10.059, 15.96], [8.343, 9.126, 15.654], [2.719, 6.822, 22.912], [1.529, -0.308, 21.483], [4.651, 5.973, 18.469], [1.135, 6.299, 21.705], [5.64, 8.243, 21.283], [0.193, 1.382, 20.887], [9.973, 6.895, 19.47], [0.677, 8.268, 21.819], [5.757, 0.034, 19.528], [5.16, 8.281, 18.899], [5.133, 8.62, 12.926], [6.366, 9.499, 11.311], [8.162, 1.7, 18.656], [3.686, 5.642, 11.83], [7.433, 8.536, 18.4], [3.87, 9.991, 14.612], [2.528, 2.388, 13.085], [1.601, 7.962, 18.338], [7.617, 5.802, 18.205], [9.848, 0.626, 17.683], [9.567, 0.551, 14.297], [3.809, 4.041, 12.931], [6.199, 9.493, 14.888], [5.124, 6.931, 11.864], [6.485, 5.551, 14.725], [3.67, 2.126, 15.651], [2.243, 6.253, 16.945]]}, "notes_on_the_results": {"known_limit": "Where our DFT code holds a lanthanide's 4f shell in the core, it uses pslibrary's PAW files with an added f projector. That projector was set by agreement with VASP, so a repeat in VASP isn't wholly independent. "}, "run_times": ["melt and quench of 2 cells with the learned potential PET-MAD, 64 runs (162 atoms): 2,073 to 5,385 s each on 4 vCPUs (AMD EPYC, Intel Xeon).", "r²SCAN relaxation in our DFT code, 128 runs (162 atoms): 126 to 837 s each on 16 vCPUs (AMD EPYC, Intel Xeon).", "HSE06 single point in our DFT code, 4 runs (162 atoms): 454 to 574 s each on 16 vCPUs (AMD EPYC)."]}